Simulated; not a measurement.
{"formula": "LiYF4", "space_group": "I4_1/a", "property": "the optical frequencies, with the atoms that move in each", "method": {"name": "lattice dynamics at Γ, starting from the crystal as relaxed in PBE+D3", "program": "our DFT code", "run_in": "PBE+D3", "as_run": ["Our DFT code calculated the vibrations at Γ by perturbation theory in PBE+D3, for the relaxed crystal."], "in_general": "The harmonic frequencies at the zone centre of the primitive cell are calculated in the ground state's own method and magnetic order, for a metal or an insulator. They leave out the longitudinal shift, anharmonicity and the rest of the zone, so they can't show that a crystal is stable. Against 15 or more crystals' measurements, r²SCAN's and HSE06's highest frequency was typically 2 or 3% off, more if soft. Our DFT code gives the force constants, or VASP the forces on displaced atoms, from which our own scripts take them. The scripts impose the crystal's symmetry and the acoustic sum rule, and find the modes."}, "notes": ["Our DFT code calculated the vibrations at Γ by perturbation theory in PBE+D3, for the relaxed crystal."], "structure": {"origin_choice": 2, "cell": {"a": 5.183, "c": 10.768}, "sites": [["Li", "4a", 0, 0.25, 0.125], ["Y", "4b", 0, 0.25, 0.625], ["F", "16f", 0.1647, 0.0304, 0.7941]], "relaxed_in": "PBE+D3", "starting_structure": "a measured one from the Crystallography Open Database"}, "values": {"lowest_optical_vibration_at_Γ_in_cm⁻¹": 140, "highest_vibration_at_Γ_without_the_longitudinal_shift_in_cm⁻¹": 457}, "notes_on_the_results": {"notes": ["Optical vibrations at Γ in cm⁻¹, each with the element that has the largest share of its kinetic energy: 140 (×2, 88% F), 147 (100% F), 150 (×2, 61% F), 173 (57% F), 192 (×2, 53% Y), 198 (83% F), 231 (100% F), 236 (50% Y), 240 (43% F), 246 (100% F), 280 (×2, 80% F), 310 (×2, 97% F), 316 (×2, 77% F), 317 (73% F), 350 (61% Li), 353 (100% F), 358 (93% F), 362 (×2, 66% F), 368 (88% F), 422 (100% F), 422 (61% Li), 434 (×2, 88% Li), 439 (100% F), 457 (×2, 66% Li). In a polar crystal these are the transverse frequencies.", "Each element's frequency in cm⁻¹, if one of its atoms moved in every primitive cell, all in step, with the other atoms held, as a root mean square over sites and directions: Li 393, Y 206 and F 293. The root mean square of all the frequencies at Γ, with the three acoustic ones as zero, is 300 cm⁻¹."]}, "run_times": {"this_calculation": ["Our DFT code, PBE+D3 DFPT Γ-point phonons with their ground state (12 atoms, 75 k-points): 31 s on 16 vCPUs (Intel Xeon)."]}}